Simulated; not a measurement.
{"formula": "BaCa2ZnO4", "space_group": "Cmcm", "property": "effective masses", "method": {"name": "r²SCAN without spin–orbit coupling or phonons, as the bare bands' conductivity masses, averaged over each edge's carriers at 300 K", "program": "The DFT code and BoltzTraP2 26.3.1", "known_error": "We have no test on bands as narrow as its holes', whose masses depend strongly on the functional, and whose real carriers often hop as small polarons, while in our tests the electrons' masses of 12 semiconductors were 8% off HSE06's."}, "notes": ["A carrier's mass is the harmonic mean over directions.", "The distance to the next band is the least at one k-point, among the states within 0.1 eV of the edge.", "Coordinates of k are in the reciprocal axes of the conventional cell.", "The remaining notes are on the crystal's structure and ground state.", "The gap in r²SCAN is typically 20 to 30% too narrow, by our tests."], "structure": {"cell": {"a": 3.454, "b": 11.726, "c": 11.747}, "sites": [["Ba", "4c", 0, 0.1065, 0.25], ["Ca", "8f", 0, 0.3695, 0.0438], ["Zn", "4c", 0, 0.8372, 0.25], ["O", "4a", 0, 0, 0], ["O", "4c", 0, 0.4251, 0.25], ["O", "8f", 0, 0.2607, 0.6177]], "relaxed_in": "r²SCAN", "starting_structure": "a calculated one from the Alexandria database"}, "values": {"electron_mass_mₑ": 0.67, "electron_masses_by_direction_mₑ": {"along a": 0.35, "along b": 1.2, "along c": 1.3}, "electron_density_of_states_mass_mₑ": 0.81, "effective_density_of_conduction_states_at_300_K_per_cm3": 1.8e+19, "conduction_bottom_at": "zone-boundary point k = (0, 1, 0)", "distance_to_the_next_conduction_band_eV": 0.2, "hole_mass_mₑ": 3.1, "hole_masses_by_direction_mₑ": {"along a": 2.6, "along c": 2.7, "along b": 4.2}, "hole_density_of_states_mass_mₑ": 4.8, "effective_density_of_valence_states_at_300_K_per_cm3": 2.7e+20, "valence_top_at": "Γ", "distance_to_the_next_valence_band_eV": 0.0}, "ground_state": {"method": "r²SCAN", "program": "dft", "energy_above_hull_meV_per_atom": 24, "magnetic_order": "none"}, "notes_on_the_results": {"notes": ["Two bands meet at the valence top."]}, "run_times": {"this_property": ["r²SCAN single point with band energies, 6 runs (16 atoms, 48 k-points): from 8 s (bands at 54 k-points) to 38 s (bands at 320 k-points) on 16 vCPUs, summing to 2.2 min.", "BoltzTraP2, band interpolation and Boltzmann transport (16 atoms, 10 bands, 738 irreducible k-points): 24 s on 4 vCPUs (AMD EPYC).", "Together these used 38 vCPU-minutes."]}}